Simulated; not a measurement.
{"formula": "BaEu2Si3O10", "space_group": "P2_1/m", "property": "magnetic ground state among collinear orders", "method": {"name": "r²SCAN", "program": "dft", "known_error": "On compounds whose moments are Eu's in our tests, it told rightly whether a magnet has a net moment or is an antiferromagnet in 40 of 65, gave a net moment to 25 of the 51 antiferromagnets, and gave moments to all 6 that have no magnetic order. Its competing phases and elements may have used any of our builds. Put on one zero, their energies agreed within 0.13 meV per atom in nine of ten, but about one magnetic run in fifty ended in another state."}, "notes": ["The moments are spins alone, and a site's is that within a sphere whose radius is about 0.4 of its atom's shortest bond.", "A label such as O3 counts that element's sites, in the structure's order.", "r²SCAN puts Eu's filled 4f levels too high, which narrows the gap of a compound of divalent Eu or closes it, and its volume can be 5% too small. It also binds trivalent Eu too weakly, by about 0.6 eV for each Eu atom beyond its usual error, in our test against measurement.", "Beside the open 4f shell of trivalent Ce, Eu or Yb, the gap in r²SCAN usually opens at the 4f levels, and was 4 to 8 times too narrow in our tests on five oxides."], "caution": "Some of these results are doubtful; see the notes after them.", "structure": {"cell": {"a": 5.51, "b": 12.16, "c": 6.94, "beta": 106.08}, "sites": [["Ba", "2e", 0.2336, 0.25, 0.4886], ["Eu", "4f", 0.1667, 0.5963, 0.1849], ["Si", "2e", 0.4109, 0.25, 0.0159], ["Si", "4f", 0.3051, 0.5637, 0.7108], ["O", "2e", 0.1238, 0.25, 0.8738], ["O", "2e", 0.6146, 0.25, 0.8877], ["O", "4f", 0.1054, 0.5559, 0.8467], ["O", "4f", 0.1702, 0.6262, 0.5038], ["O", "4f", 0.4185, 0.0549, 0.6825], ["O", "4f", 0.4495, 0.1416, 0.1647]], "relaxed_in": "r²SCAN", "starting_structure": "a guess, made by putting other elements into another crystal's structure, and relaxing or resizing it with learned potentials"}, "values": {"magnetic_order": "ferromagnetic", "kind_of_order_is_decided_in_this_method": false, "net_moment_μB_per_formula_unit": 12.0, "magnetisation_T": 0.63, "site_moments_μB": {"Eu": 5.92, "O3": -0.04, "O4": -0.03}, "list_of_orders": [{"order": "parallel spins", "energy_meV_per_magnetic_atom": 0}, {"order": "spins opposed in none of the Eu–Eu pairs at 3.58 Å, none at 3.74 Å, all at 5.40 Å and all at 5.51 Å", "energy_meV_per_magnetic_atom": 0.6}, {"order": "spins opposed in none of the Eu–Eu pairs at 3.58 Å, none at 3.74 Å, all at 5.40 Å and none at 5.51 Å", "energy_meV_per_magnetic_atom": 1.2}, {"order": "spins opposed in none of the Eu–Eu pairs at 3.58 Å, none at 3.74 Å, none at 5.40 Å and all at 5.51 Å", "energy_meV_per_magnetic_atom": 1.4}, {"order": "spins opposed in all of the Eu–Eu pairs at 3.58 Å, none at 3.74 Å, none at 5.40 Å and all at 5.51 Å", "energy_meV_per_magnetic_atom": 2.4}]}, "ground_state": {"method": "r²SCAN", "program": "dft", "energy_above_hull_meV_per_atom": 8}, "notes_on_the_results": {"notes": ["By their coarse meshes of k-points, the list's energies can be several meV off.", "Its Eu has a moment of about 6 μB, which marks it as trivalent, or nearly so. The real trivalent ion has no moment in its ground state, since its orbital moment, which is left out here, cancels its spin. r²SCAN also puts its one empty majority-spin 4f level at or just above the Fermi level, which closes any real gap or makes it far too narrow.", "The magnetic order is undecided, since the lowest states are too close to rank with confidence. One of them has opposed spins and no net moment, and the values are for another.", "This is the lowest state found from 17 collinear starts. The list's distances and energies, per Eu, are from rougher runs with fewer k-points, on the structure relaxed from parallel spins. With the full k-points, and relaxed only where that promised a gain, the best other state lies 0.6 meV per Eu higher. The gap depends on the order: in r²SCAN and on the same k-points, another state, with opposed spins and no net moment, has a gap that is 0.06 eV wider. In the rougher runs, an opposed order at +3.9 meV per Eu has a gap in r²SCAN that is 0.18 eV wider than parallel spins'. The list leaves out further states, from +1.5 up."]}}